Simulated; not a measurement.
{"formula": "Cr2(PO4)3", "space_group": "R-3", "property": "band gap", "method": {"name": "HSE06, without phonons or spin–orbit coupling", "program": "dft", "known_error": "In our tests on 44 magnetic insulators of 3d metals, HSE06 missed the measured gap, mostly an edge of absorption, by 0.7 eV on average, and was usually too wide."}, "notes": ["HSE06's band edges were sought on its k-mesh, at points where the ground state's bands lie at or near their edges, and where its own levels pointed to a narrower gap. So a place that symmetry doesn't fix is usually taken from those bands, and is only rough.", "HSE06 can hold up moments and open a false gap in a compound that is really a metal, as many with one d electron or a mixed valence are.", "Coordinates of k are in the reciprocal axes of the conventional cell.", "The remaining notes are on the crystal's structure and ground state.", "r²SCAN+U can choose the wrong magnetic order, or give one to a crystal that really has none."], "caution": "The crystal's structure or ground state is in some doubt; see the notes after the results.", "structure": {"cell": {"a": 8.203, "c": 21.505}, "sites": [["Cr", "6c", 0, 0, 0.1399], ["Cr", "6c", 0, 0, 0.3553], ["P", "18f", 0.0028, 0.2832, 0.7493], ["O", "18f", 0.015, 0.1887, 0.0888], ["O", "18f", 0.0059, 0.8147, 0.1893], ["O", "18f", 0.0763, 0.2113, 0.6969], ["O", "18f", 0.0794, 0.2193, 0.4032]], "relaxed_in": "r²SCAN+U (U = 1 eV on Cr)", "starting_structure": "a calculated one from the Materials Project"}, "values": {"band_gap_eV": 0.64, "gap_type": "direct", "valence_top_at": "near k = (0.33, 0.35, 0.08)", "conduction_bottom_at": "near k = (0.33, 0.35, 0.08)", "least_direct_gap_eV": 0.64, "sizes_of_the_largest_moments_within_atomic_spheres_μB": {"Cr": 1.69}}, "ground_state": {"method": "r²SCAN+U", "program": "dft", "energy_above_hull_meV_per_atom": 77, "band_gap_eV": 0.0, "magnetic_order": "ferromagnetic"}, "notes_on_the_results": {"notes": ["Both edges belong to the majority spin.", "The structure was relaxed as a metal's, since r²SCAN+U leaves it no gap.", "The remaining notes are on the crystal's structure and ground state.", "The Cr ions lie on a symmetry axis and, by a rough count from the net moment, may have their d level partly filled. Uniform strains that split it led to no clearly lower state, but no run started from a Jahn–Teller distortion that alternates from ion to ion. So r²SCAN+U could have missed a gap that needs such a distortion, or an order of the orbitals or charges.", "The crystal comes out as a metal with its U, which suits insulators: a U favours moments, and an order of charges or orbitals that would open a gap can be missed."]}, "run_times": {"this_property": ["HSE06 single point with band energies, 3 runs (34 atoms, 50 k-points, spin-polarised): from 7.3 min (bands at 7 k-points) to 12 min (bands at 18 k-points) on 32 vCPUs, summing to 31 min.", "PBEsol+U single point, 6 runs (34 atoms, 9 k-points, spin-polarised): 10 to 41 s each on 4 vCPUs (AMD EPYC), summing to 3.0 min.", "PBEsol+U search for the lowest filling of the orbitals (34 atoms, 9 k-points, spin-polarised, light settings): 72 s on 4 vCPUs (AMD EPYC).", "Together these used 17 vCPU-hours."]}}